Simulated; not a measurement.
{"formula": "CaNi2O4", "space_group": "C2/m", "property": "relaxed structure and formation energy", "method": {"name": "r²SCAN+U (U = 2.4 eV on Ni)", "program": "dft", "known_error": "On oxides and halides with a U in our tests, it missed measured formation enthalpies by 0.03 eV per atom and volumes by 1% on average. Its competing phases and elements may have used any of our builds. Put on one zero, their energies agreed within 0.13 meV per atom in nine of ten, but about one magnetic run in fifty ended in another state."}, "notes": ["The hull is built from a list of measured and predicted phases of these elements, in the same method. Most of those were relaxed by a learned potential and then loosely by DFT, which in a few left the potential's cell as it was.", "The energies of the metals with a U, and of O₂, F₂ and Cl₂, each have a shift that is fitted to measured formation enthalpies.", "A label such as Ni1 counts that element's sites, in the structure's order.", "The formation energy is relative to fcc Ca, Ni's fitted energy and O₂'s fitted energy.", "In our tests on oxides, the gap in r²SCAN with a U missed measured ones by 0.5 eV on average, and was about as often too wide as too narrow.", "r²SCAN+U can choose the wrong magnetic order, or give one to a crystal that really has none."], "caution": "Some of these results are doubtful; see the notes after them.", "values": {"formation_energy_eV_per_atom": -1.581, "energy_above_hull_meV_per_atom": 98, "band_gap_eV": 0.26, "gap_is_direct": false, "least_direct_gap_eV": 0.4, "density_g_per_cm3": 4.68, "volume_Å3_per_atom": 11.23, "magnetic_order": "ferromagnetic", "kind_of_order_is_decided_in_this_method": true, "net_moment_μB_per_formula_unit": 2.0, "dimensions_of_bonding": 3, "is_polar": false, "nearest_neighbours_Å": {"Ni–O": 1.84, "Ca–O": 2.14}, "neighbours": {"Ca": "5 O (1 at 2.14, 3 at 2.18 and 1 at 2.85 Å) [distorted CaO₅ square pyramid]", "Ni1": "6 O (2 at 1.84 and 4 at 2.08 Å, the nearest two 180° apart) [NiO₆ octahedron, uneven bonds, angles 73 to 107°]", "Ni2": "6 O (4 at 1.88 and 2 at 2.29 Å) [NiO₆ octahedron, uneven bonds, angles 76 to 104°]", "Ni3": "6 O (2 at 1.90, 2 at 1.91 and 2 at 2.17 Å) [NiO₆ octahedron, uneven bonds, angles 78 to 102°]", "O1": "3 Ni (1 at 1.84 and 2 at 2.17 Å) and 1 Ca at 2.14 Å", "O2": "3 Ni (2 at 1.91 and 1 at 2.29 Å, the nearest two 111° apart) and 2 Ca at 2.18 and 2.85 Å", "O3": "3 Ni (1 at 1.88, 1 at 1.90 and 1 at 2.08 Å) and 1 Ca at 2.18 Å"}, "shortest_distances_of_other_pairs_Å": {"Ni–Ni": 2.98, "Ca–Ni": 3.3, "Ca–Ca": 3.39}, "lowest_mixture_of_other_formulas": [{"formula": "Ni7O8", "space_group": "Fm-3m", "share_of_atoms": 0.536, "formation_energy_eV_per_atom": -1.166, "structure_is_from": "our own calculations"}, {"formula": "CaO2", "space_group": "C2/c", "share_of_atoms": 0.268, "formation_energy_eV_per_atom": -2.259, "structure_is_from": "OQMD"}, {"formula": "Ca3Ni2O6", "space_group": "R-3c", "share_of_atoms": 0.196, "formation_energy_eV_per_atom": -2.285, "structure_is_by_analogy": true}], "energy_above_that_mixture_meV_per_atom": 98}, "structure": {"cell": {"a": 10.256, "b": 6.291, "c": 6.159, "beta": 127.67}, "sites": [["Ca", "4i", 0.3934, 0, 0.6548], ["Ni", "2a", 0, 0, 0], ["Ni", "2c", 0, 0, 0.5], ["Ni", "4e", 0.25, 0.25, 0], ["O", "4i", 0.2259, 0, 0.2151], ["O", "4i", 0.2762, 0, 0.8536], ["O", "8j", 0.0206, 0.1958, 0.7504]], "relaxed_in": "r²SCAN+U (U = 2.4 eV on Ni)", "before_relaxation": {"source": "a calculated one from the Materials Project", "space_group": "C2/m", "cell": {"a": 10.621, "b": 6.08, "c": 6.067, "beta": 124.68}, "sites": [["Ca", "4i", 0.376, 0, 0.6243], ["Ni", "2a", 0, 0, 0], ["Ni", "2c", 0, 0, 0.5], ["Ni", "4e", 0.25, 0.25, 0], ["O", "4i", 0.219, 0, 0.192], ["O", "4i", 0.2438, 0, 0.7933], ["O", "8j", 0.0211, 0.2075, 0.7605]]}}, "notes_on_the_results": {"notes": ["DFT reaches this structure both by itself and after a learned potential has taken the relaxation's first steps. No distortion of lower symmetry was looked for, except any that an order of spins or orbitals brings, so the crystal may be unstable against one.", "Through its 5 O, Ca shares edges with 1 Ca and 2 Ni, and corners with 11 Ni. Through its 6 O, Ni1 shares edges with 6 Ni, and corners with 6 Ca. Through its 6 O, Ni2 shares edges with 6 Ni, and corners with 8 Ca. Through its 6 O, Ni3 shares edges with 2 Ca and 6 Ni, and corners with 4 Ca.", "Another structure of this formula, one from the Materials Project in space group Pnma, lies 88 meV per atom below the crystal. That structure has a formation energy of −1.669 eV per atom and 9.9 Å³ per atom, and is listed with 28 atoms in its primitive cell. On its own mesh of k-points, that structure's gap is zero in r²SCAN+U (a full calculation may find another magnetic order, and a gap that differs by about 1 eV).", "Occupations of the d shells' natural orbitals, out of 1 for each spin, with U = 2.4 eV on Ni: Ni1, majority 1.00 × 2, 0.99 × 2, 0.62 and minority 1.00, 0.99 × 2, 0.37, 0.20; Ni2, majority 1.00, 0.99 × 3, 0.63 and minority 1.00, 0.99 × 2, 0.37, 0.20; Ni3, majority 1.00, 0.99 × 3, 0.60 and minority 1.00 × 2, 0.99, 0.35, 0.25.", "The electrons with a U may settle in several states, and this is the lowest that a search found in this cell.", "The band gap is indirect, from Γ to a point near k = (0.76, 0, 0.13). Both edges of the gap belong to the majority spin. The least direct gap within one spin lies at the zone-boundary point k = (0, 0, 0.5). Here k is in the reciprocal axes of the conventional cell."]}, "run_times": {"relaxation_and_ground_state": ["The learned potential PET-OMat, first guess at the structure, which DFT may not use (14 atoms): 10 s on 4 vCPUs (AMD EPYC).", "r²SCAN+U single point, 19 runs (14 atoms): from 8 s (36 k-points, spin-polarised, light settings) to 35 s (60 k-points, spin-polarised) on 4 vCPUs, summing to 5.0 min.", "r²SCAN+U single point, 17 runs (spin-polarised): from 6 s (14 atoms, 72 k-points, light settings) to 28 s (28 atoms, 120 k-points) on 16 vCPUs, summing to 3.9 min.", "r²SCAN+U search for the lowest filling of the orbitals, 4 runs (14 atoms, 16 k-points, spin-polarised, light settings): 10 to 27 s each on 4 vCPUs (AMD EPYC), summing to 65 s.", "r²SCAN+U relaxation, 4 runs (14 atoms, spin-polarised): from 8 s (4×4×4 k-mesh, 2 steps) to 32 s (240 k-points, 8 steps) on 16 vCPUs (AMD EPYC), summing to 92 s.", "r²SCAN+U single point with band energies, 3 runs (14 atoms, 240 k-points, spin-polarised): from 15 s (bands at 22 k-points) to 31 s (bands at 240 k-points) on 16 vCPUs (AMD EPYC), summing to 75 s.", "Together these used 2.2 vCPU-hours."]}}